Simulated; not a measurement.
{"formula": "Ba2CeReO6", "space_group": "C2/m", "property": "orbital make-up of the electronic states", "method": {"name": "r²SCAN+U (U = 1 eV on Ce), with Löwdin's projections of the states", "program": "dft", "known_error": "We haven't tested it with a U on an f shell, and without a U another choice of orbitals often changes a share by 10 to 60% of itself, and typically moves a centre by 0.1 eV, or by 0.3 for an early metal's d and 0.7 for a metal's p."}, "notes": ["The DFT code projects the states on free atoms' orbitals, made orthogonal by Löwdin's method, and our own script averages over energy, so counts and shares are approximate.", "A shell's centre is the mean energy of the middle 80% of its filled states, over all its element's atoms, and its marks are the means around their 10% and 90% points. Its count includes its share of the bonds, so a formally empty shell has one too.", "What a shell has below the lowest energy that is counted, as in the 2s bands of N, O and F, is left out, so its count can be short.", "Energies are from the valence-band top, and states are counted down to −12 eV, or −17 for Ba 5p. A shell may have gaps between its marks, so its centre is a mean and needn't be a level. Weight in a distant band can pull a mark far out, and the centre too.", "The U lowers the filled states of the shell that it acts on and raises the empty ones, so these figures depend on its size.", "The shares of the highest filled and the lowest empty state are means over any states that are degenerate with them. Those within 0.3 eV can differ, since a flatter band nearby can outweigh that state.", "The rest of the states lies in shells that aren't named, such as most elements' outer s, or in no orbital, as between the atoms. Most metals' empty p shells aren't projected on, so their neighbours' counts and shares take in part of that weight.", "The empty d shell of Ba is projected on for the shares, and not for the counts.", "The d shells of Ba and Ce are wide enough to take in part of the neighbours' states, so their weight in the filled states can be too high.", "The remaining notes are on the crystal's structure and ground state.", "The ground state's two gaps alone don't show whether spin–orbit coupling has inverted the bands.", "The magnetic orders were compared without spin–orbit coupling, which is strong on Re, and can change which is lowest.", "r²SCAN+U can choose the wrong magnetic order, or give one to a crystal that really has none."], "caution": "The crystal's structure or ground state is in some doubt; see the notes after the results.", "values": {"filled_shells": {"Ba 5p": {"electrons_per_atom": 5.9, "centre_eV": -13.5, "lower_mark_eV": -13.7, "upper_mark_eV": -12.9}, "Ce 5d": {"electrons_per_atom": 1.6, "centre_eV": -5.08, "lower_mark_eV": -6.9, "upper_mark_eV": -2.1}, "Ce 4f": {"electrons_per_atom": 0.9, "centre_eV": -2.82, "lower_mark_eV": -5.3, "upper_mark_eV": -0.5}, "Re 5d": {"electrons_per_atom": 4.5, "centre_eV": -4.24, "lower_mark_eV": -6.8, "upper_mark_eV": -0.5}, "O 2p": {"electrons_per_atom": 4.9, "centre_eV": -4.53, "lower_mark_eV": -6.5, "upper_mark_eV": -3.2}}, "shares_within_0.3_eV_of_the_valence_band_top_percent": {"Re 5d": 54, "O 2p": 31, "Ce 4f": 10, "Ba 5d": 2, "the rest": 2}, "shares_within_0.3_eV_of_the_conduction_band_bottom_percent": {"Ce 4f": 92, "Re 5d": 4, "O 2p": 3, "Ba 5d": 1}, "shares_of_the_highest_filled_state_percent": {"Re 5d": 60, "O 2p": 38, "Ba 5d": 1, "the rest": 1}, "shares_of_the_lowest_empty_state_percent": {"Ce 4f": 96, "O 2p": 3}}, "structure": {"cell": {"a": 10.404, "b": 5.998, "c": 6.019, "beta": 125.4}, "sites": [["Ba", "4i", 0.2495, 0, 0.7501], ["Ce", "2a", 0, 0, 0], ["Re", "2d", 0, 0.5, 0.5], ["O", "4i", 0.2646, 0, 0.2952], ["O", "8j", 0.0156, 0.2641, 0.7508]], "relaxed_in": "r²SCAN+U (U = 1 eV on Ce)", "starting_structure": "a calculated one, made by putting other elements into a structure from the Materials Project or the Crystallography Open Database and relaxing it with the learned potential PET-OMat"}, "ground_state": {"method": "r²SCAN+U", "program": "dft", "energy_above_hull_meV_per_atom": 10, "magnetic_order": "antiferromagnetic"}, "notes_on_the_results": {"notes": ["The highest energy at which Ba 5p holds most of the states is −13.33 eV, and the next band begins 6.00 eV above that.", "These states are calculated without spin–orbit coupling, which would split Ba 5p, Ce 4f and Re 5d, and could mix or swap the make-up of the band edges.", "The remaining notes are on the crystal's structure and ground state.", "The crystal has moments on Re, which has no U, and in our tests on such compounds the gap in r²SCAN+U was typically a third of HSE06's."]}, "run_times": {"this_property": ["r²SCAN+U single point with density of states, 2 runs (20 atoms, 100 k-points, 567-point k-mesh for the density of states, spin-polarised): 4.6 to 4.8 min each on 16 vCPUs (Intel Xeon).", "Of these, the runs added for the analysis of the shells (methods run: r²SCAN+U) used 74 vCPU-minutes.", "Of these, the runs added for the analysis of the band edges (methods run: r²SCAN+U) used 77 vCPU-minutes.", "A calculation may also rest on runs that weren't added for it."]}}